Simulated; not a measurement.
{"formula": "Na3NO4", "space_group": "Pbca", "property": "band gap", "method": {"name": "HSE06, without phonons or spin–orbit coupling, but for the values that name the coupling", "program": "dft", "known_error": "In our tests on crystals other than halides to which it gave 4 to 6 eV, HSE06 missed 14 measured band gaps by 0.4 eV on average, nearly always too narrow, and 28 edges of absorption by as much, either way."}, "structure": {"cell": {"a": 8.546, "b": 9.542, "c": 9.055}, "sites": [["Na", "8c", 0.047, 0.105, 0.1232], ["Na", "8c", 0.12, 0.6481, 0.0396], ["Na", "8c", 0.1988, 0.113, 0.7414], ["N", "8c", 0.2088, 0.1197, 0.4001], ["O", "8c", 0.1016, 0.0198, 0.3568], ["O", "8c", 0.1334, 0.2368, 0.4546], ["O", "8c", 0.1933, 0.5657, 0.5074], ["O", "8c", 0.2024, 0.6585, 0.2788]], "relaxed_in": "r²SCAN", "starting_structure": "a calculated one from the Materials Project"}, "values": {"band_gap_eV": 5.91, "gap_type": "direct", "valence_top_at": "Γ", "conduction_bottom_at": "Γ", "least_direct_gap_eV": 5.91, "band_gap_with_spin_orbit_eV": 5.91}, "ground_state": {"method": "r²SCAN", "program": "dft", "energy_above_hull_meV_per_atom": 0, "band_gap_eV": 4.69, "magnetic_order": "none"}, "notes_on_the_results": {"notes": ["Spin–orbit coupling doesn't change the gap in r²SCAN on this structure, and so is taken not to change HSE06's."]}, "run_times": {"this_property": ["HSE06 single point with band energies (64 atoms, 8 k-points, bands at 5 k-points): 57 s on 32 vCPUs (Intel Xeon).", "r²SCAN+SOC single point with band energies (64 atoms, 3×3×3 k-mesh, with a search for the band edges over many further k-points): 86 s on 16 vCPUs (Intel Xeon).", "Together these used 53 vCPU-minutes.", "Of these, the runs added for a study of the band edges with spin–orbit coupling (methods run: r²SCAN+SOC) used 23 vCPU-minutes.", "A calculation may also rest on runs that weren't added for it."]}}